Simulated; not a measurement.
{"formula": "C6H16Cu2F4N2O6P2", "space_group": "P2_1/c", "property": "Bader charges", "method": {"name": "r²SCAN+rVV10, with Bader's analysis of the density", "program": "our DFT code", "known_error": "In our tests on over 100 crystals, our DFT code's and VASP's mean charges of an element differed by 0.01 e in the median, and by about 0.3 e at most, in perchlorates, where our DFT code's match a calculation with all the electrons."}, "notes": ["Sites are numbered by element in the order of the structure's list, and are given only where an element's atoms differ by 0.05 e or more.", "A Bader charge is not an oxidation state: in a salt it's usually smaller, and in an alloy it also counts how the atoms share the space.", "Our own script averages the atoms' charges, and gives any maximum of the density on a bond between two like atoms of a non-metal or metalloid to those atoms.", "The remaining notes are on the crystal's structure and ground state.", "r²SCAN binds monovalent Cu in oxides too weakly against divalent Cu and the metal, by about 0.1 eV for each Cu atom in our test against measurement. So it makes Cu₂O unstable against CuO and Cu, though the real one is stable.", "Without a U, the gap in r²SCAN+rVV10 of a compound with moments on an open d shell can be several times too narrow.", "r²SCAN+rVV10 can choose the wrong magnetic order, or give one to a crystal that really has none."], "caution": "The crystal's structure or ground state is in some doubt; see the notes after the results.", "values": {"mean_charges_e": {"N": -1.18, "H": 0.21, "Cu": 1.32, "C": 0.12, "P": 3.88, "O": -1.49, "F": -0.8}, "charges_of_unlike_sites_e": {"H1": 0.5, "H2": 0.51, "H3": 0.53, "H4": 0.04, "H5": 0.04, "H6": 0.04, "H7": 0.01, "H8": 0.01, "C1": 0.34, "C2": 0.01, "C3": 0.01, "F1": -0.76, "F2": -0.85}, "mean_basin_volumes_Å3": {"N": 12.0, "H": 5.4, "Cu": 9.9, "C": 7.8, "P": 2.8, "O": 14.9, "F": 15.6}}, "structure": {"cell": {"a": 10.917, "b": 10.616, "c": 6.075, "beta": 101.16}, "sites": [["N", "4e", 0.236, 0.0299, 0.4062], ["H", "4e", 0.1813, 0.5353, 0.8053], ["H", "4e", 0.1953, 0.0473, 0.5428], ["H", "4e", 0.2308, 0.113, 0.313], ["H", "4e", 0.3605, 0.5982, 0.0864], ["H", "4e", 0.3729, 0.6217, 0.687], ["H", "4e", 0.3931, 0.1092, 0.7721], ["H", "4e", 0.4223, 0.0357, 0.1773], ["H", "4e", 0.4359, 0.1749, 0.5326], ["Cu", "4e", 0.0738, 0.1883, 0.8249], ["C", "4e", 0.366, 0.5137, 0.9851], ["C", "4e", 0.426, 0.5471, 0.7867], ["C", "4e", 0.439, 0.088, 0.6317], ["P", "4e", 0.1036, 0.6011, 0.3592], ["O", "4e", 0.0038, 0.6466, 0.1679], ["O", "4e", 0.0717, 0.6123, 0.5908], ["O", "4e", 0.1577, 0.0267, 0.8194], ["F", "4e", 0.1914, 0.2424, 0.1638], ["F", "4e", 0.2191, 0.6922, 0.3661]], "relaxed_in": "r²SCAN+rVV10", "starting_structure": "a measured one from the Crystallography Open Database"}, "ground_state": {"method": "r²SCAN+rVV10", "program": "our DFT code", "energy_above_hull_meV_per_atom": 73, "magnetic_order": "ferromagnetic", "kind_of_order_is_decided_in_this_method": false}, "notes_on_the_results": {"notes": ["The basins leave out 3% of the cell, where the density is under 0.001 electrons per bohr³.", "The remaining notes are on the crystal's structure and ground state.", "The magnetic order is undecided, since the lowest states are too close to rank with confidence."]}, "run_times": {"this_property": ["Our DFT code, r²SCAN+rVV10 single point with Bader charges (76 atoms, 72 k-points, spin-polarised): 1.9 min on 16 vCPUs (AMD EPYC)."]}}